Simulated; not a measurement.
{"formula": "Nb3Te2", "space_group": "I4/mmm", "property": "phonon-limited electrical resistivity", "method": {"name": "Harmonic phonons and their coupling to the electrons by linear response in r²SCAN, without spin–orbit coupling, and then the Boltzmann equation, whose result our own script scales to the converged plasma energy", "program": "dft", "known_error": "In our tests it gave 0.35 to 1.6 times the measured resistivities of 37 compounds, and typically 0.85 times."}, "notes": ["The mesh of phonons stands for a supercell 19 Å wide. The electrons' smearing of 0.4 eV, with which the phonons were calculated, can hide a weak charge-density wave. For the sums over the Fermi surface, the phonons and their coupling were interpolated onto a much denser mesh.", "The resistivity that is given without an axis is the inverse of the conductivity's mean over directions, the mean free path is a mean too, and the plasma energy a root mean square.", "In our tests on 20 superconductors, λ in r²SCAN was typically 1.5 times the value inferred from experiment."], "values": {"resistivity_300K_microohm_cm": 36, "resistivity_by_axis_300K_microohm_cm": {"a": 25, "c": 370}, "resistivity_rise_300K_percent_per_K": 0.36, "resistivity_77K_microohm_cm": 5.9, "resistivity_of_8nm_wire_along_best_of_three_axes_300K_microohm_cm": 35, "current_weighted_mean_free_path_300K_nm": 5.5, "drude_lifetime_300K_fs": 8.1, "electronic_thermal_conductivity_by_wiedemann_franz_300K_W_per_m_K": 20, "plasma_energy_eV": 4.1, "plasma_energy_by_axis_eV": {"a": 4.9, "c": 1.2}, "root_mean_square_fermi_speed_1e6_m_per_s": 0.56, "states_of_both_spins_at_fermi_level_per_eV_per_atom": 0.48, "electron_phonon_coupling_lambda": 0.51, "transport_electron_phonon_coupling": 0.54, "phonon_energy_below_which_half_of_the_transport_coupling_lies_meV": 17, "phonon_energy_below_which_half_of_the_resistivity_at_77K_lies_meV": 13}, "structure": {"cell": {"a": 3.503, "c": 18.376}, "sites": [["Nb", "2a", 0, 0, 0], ["Nb", "4e", 0, 0, 0.4179], ["Te", "4e", 0, 0, 0.1623]], "relaxed_in": "r²SCAN+rVV10", "starting_structure": "a calculated one from the Open Quantum Materials Database"}, "ground_state": {"method": "r²SCAN+rVV10", "program": "dft", "energy_above_hull_meV_per_atom": 0, "magnetic_order": "none"}, "notes_on_the_results": {"notes": ["The values aren't for the structure given, but for the one to which it relaxes again in r²SCAN without dispersion forces, where its volume is 3.5% larger and its cell's proportions change by 3%.", "In μΩ cm, the resistivity is 1207 times the transport coupling, λ_tr, over the square of the plasma energy in eV, times 0.96 for how fully 300 K excites the phonons, and times 0.96 for the rest: the current favours the states that scatter least, and the bands change within kT of the Fermi level. The rise with temperature and the value at 77 K are by Ziman's formula, which at 77 K lay 10 to 80% above the full Boltzmann equation in our tests.", "The wire is a square one along a, the best of three directions at right angles, whose walls scatter every electron diffusely. Wires in other directions may differ: in our two tests on cubic metals, they gave up to 7% more in NiAl, and about twice as much in ReO₃.", "The mean free path isn't scaled to the converged plasma energy, and its convergence with the mesh for the Fermi surface wasn't checked. With an eighth of the points on the mesh for the Fermi surface, the resistivity comes out 3% higher, and changes by up to 11% along single directions, and the wire's differs by 5%. That is usually mostly the coarser mesh's own error, and no error bar. The full mesh's density of states is within 3% of the converged one. There were 2 runs, in which the phonons' mesh, the k-points and the Fermi surface's mesh stood for supercells of the following widths. At 16, 31 and 94 Å, some phonons came out imaginary between the calculated wavevectors. The run at 19, 38 and 113 Å gave this result. Since another run had very soft or imaginary phonons, the crystal may be nearly unstable, and the result is rougher than usual. The phonons were calculated directly at none of the wavevectors that would double the primitive cell, so an instability there could be missed."]}, "run_times": {"this_property": ["r²SCAN single point (5 atoms, 100 k-points): 6 s on 4 vCPUs (Intel Xeon Platinum 8259CL).", "r²SCAN relaxation, 2 runs (5 atoms): 6 s (324 k-points, 6 steps) and 15 s (800 k-points, 5 steps) on 4 vCPUs.", "r²SCAN DFPT electron–phonon coupling with its ground state, Boltzmann resistivity and Eliashberg equations, stopped early after an imaginary phonon (5 atoms, 200 k-points, 25-point q-mesh): 43 min on 16 vCPUs (AMD EPYC).", "r²SCAN DFPT electron–phonon coupling with its ground state, Boltzmann resistivity and Eliashberg equations (5 atoms, 392 k-points, 49-point q-mesh, 10,584-point fine k- and q-mesh): 6.6 h on 60 vCPUs (Intel Xeon).", "Together these used 406 vCPU-hours."]}}